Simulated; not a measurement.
{"formula": "HfZn2Si", "space_group": "P4/mmm", "property": "optical response and colour of a metal", "method": {"name": "r²SCAN", "program": "dft", "known_error": "In our tests on 21 metals, its reflectance near 633 nm missed the measured one by 4 percentage points in the median, but by 19 to 28 in copper, TiN and AuAl₂, and in an earlier test by 38 in VN."}, "notes": ["The spectrum is that of independent particles, without local fields or spin–orbit coupling. The free electrons' damping isn't calculated, but taken as 0.1 eV. The transitions between bands are smeared by 0.1 eV, and their lifetimes, which would smooth peaks and dips, are left out.", "A reflectance is a flat surface's at normal incidence, and the colour is that of its mirror reflection in daylight. They and ε are means over polarisations. The film is free-standing and has that mean ε, and the sunlight is AM1.5G. The sphere is far smaller than the wavelength, and a value for a range is a mean over photon energy.", "The lowest plasmon is taken as the first energy at which ε₁ rises through zero with an ε₂ under 2, or under 5 if that zero is sharp. The strongest peak of energy loss can lie far higher. Over 8 eV ε₁ often grazes zero, so the plasmon can be many eV wide, and another zero could have counted. Its energy hasn't been tested against measurement."], "structure": {"cell": {"a": 3.877, "c": 4.097}, "sites": [["Hf", "1a", 0, 0, 0], ["Zn", "2e", 0, 0.5, 0.5], ["Si", "1c", 0.5, 0.5, 0]], "relaxed_in": "r²SCAN", "starting_structure": "a calculated one from the Alexandria database"}, "values": {"unscreened_plasma_energy_of_free_electrons_eV": 6.32, "least_unscreened_plasma_energy_over_polarisations_eV": 5.6, "polarisation_of_plasmon_and_onset": "across c", "lowest_plasmon_eV": 16.58, "interband_onset_eV": null, "reflectance_percent": {"450 nm": 57, "550 nm": 52, "633 nm": 52, "650 nm": 51}, "permittivity_at_633_nm": {"ε1": 7.9, "ε2": 20}, "interband_ε2": {"0.5 eV": 27, "0.75 eV": 19, "1 eV": 15, "1.25 eV": 13, "1.5 eV": 12, "2 eV": 20, "3 eV": 22, "5 eV": 11}, "colour_CIELAB": {"L*": 78, "a*": 1, "b*": -4, "C*": 4}, "sunlight_absorbed_by_an_opaque_piece_percent": 41, "daylight_through_a_10_nm_film_percent": 21, "width_of_hyperbolic_range_eV": 0.0, "absorption_of_a_small_sphere_in_water_um2_per_um3": {"400 to 700 nm": 11, "700 to 1350 nm": 7.3}, "mean_interband_ε2_from_800_to_2500_nm": 16}, "ground_state": {"method": "r²SCAN", "program": "dft", "energy_above_hull_meV_per_atom": 107, "magnetic_order": "none"}, "notes_on_the_results": {"notes": ["The free electrons' plasma energy is 6.32 eV (6.6 across c and 5.6 along c). The plasmon is given for light polarised across c, where the crystal conducts best. That polarisation's ε₁ first rises through zero at 1.57 eV, but with an ε₂ of 15 that is too damped to count as a plasmon. The lowest zero that is sharp, or has little loss, is the plasmon at 16.58 eV.", "Up to 8 eV, the mean ε₂ of the transitions between bands has a local peak of 26 at 2.6 eV. For light polarised across c, the ε₂ of the transitions between bands is already over 1 at 0.3 eV, the lowest energy that is looked at, so no onset is given. A clear window, in which it stays under 1 just above the plasmon, is looked for only where the plasmon lies under 5 eV.", "At 633 nm, depending on the polarisation, it reflects 54% across c and 47% along c, a contrast of 7 points.", "Between 0.5 and 5 eV, a small sphere of it in water absorbs with its most prominent peak at 1.44 eV, where its cross-section for each volume is 10 μm² per μm³ and ε is −4.5 + 15i for the polarisation that absorbs most. By 5 eV that cross-section has risen further, to 47. The sphere's plasmon needs ε₁ near −3.5 and a small ε₂.", "From 4.36 eV to 4.92 eV, ε₁ is negative for one polarisation and positive for another, and that is the widest of several such stretches. But to count as hyperbolic it has to be larger in size than ε₂ in both, and no such range is 0.05 eV wide. Within that stretch it comes nearest at 4.64 eV, where ε is 0.81 + 11i across c and −4.2 + 9.1i along c."]}, "run_times": {"this_property": ["r²SCAN single point with independent-particle optics (4 atoms, 896 k-points, 448-point k-mesh for the optics, 53 bands, k·p interpolation between the k-points): 42 s on 4 vCPUs (Intel Xeon)."]}}